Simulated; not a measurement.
{"formula": "Ba3HfF10", "space_group": "Cmcm", "property": "point defect", "of": {"defect": "Ba vacancy", "site": ["Ba", "4c", 0, 0.1117, 0.25]}, "method": {"name": "r²SCAN supercell at one k-point, searched from several starting structures in PBEsol, corrected for its size, and set against HSE06's band edges", "program": "VASP 6.6.1, with our DFT code for the band edges and the permittivity, and pydefect 0.10.1 for the correction"}, "notes": ["Only the nearest neighbours are listed, so longer bonds may be left out.", "The remaining notes are on the crystal's structure and ground state.", "The gap of a halide in r²SCAN is typically 25 to 35% too narrow, by our tests."], "caution": "Some of these results are doubtful; see the notes after them.", "values": {"stable_charges": null, "transition_levels": null, "formation_energy_with_fermi_level_at_valence_band_top_eV": null, "formation_energy_with_fermi_level_in_mid_gap_eV": null}, "structure": {"cell": {"a": 10.964, "b": 13.302, "c": 6.084}, "sites": [["Ba", "4c", 0, 0.1117, 0.25], ["Ba", "8g", 0.2133, 0.3884, 0.25], ["Hf", "4c", 0, 0.68, 0.25], ["F", "8e", 0.1387, 0, 0], ["F", "8f", 0, 0.3976, 0.0394], ["F", "8g", 0.1621, 0.5961, 0.25], ["F", "16h", 0.1165, 0.2315, 0.5412]], "relaxed_in": "r²SCAN", "starting_structure": "a guess, made by putting other elements into another crystal's structure, and relaxing or resizing it with learned potentials"}, "ground_state": {"method": "r²SCAN", "program": "our DFT code", "energy_above_hull_meV_per_atom": 4, "magnetic_order": "none"}, "notes_on_the_results": {"notes": ["Charges from +2 to −2 were calculated, in a supercell of 56 atoms whose images lie 10.6 Å apart. There, at one mean-value k-point, away from Γ, VASP relaxed 25 defect structures with PBEsol, and then, with r²SCAN, the best at each charge that the defect held. A relaxation stops, often at its first step in the second functional, once it is predicted to gain under 4 meV more in the first or 8 meV in the second, and that gain is counted. One that runs out of steps may have up to 50 meV left. The size correction (after Kumagai and Oba) uses a static permittivity of 8.1 to 13.9 by axis. Of two sites it is on the one that is lowest at a charge of −2, by 0.08 eV in PBEsol. Its other charges were started only there, and on another site its levels may differ.", "The band edges are HSE06's, by our DFT code, 9.0 eV apart. Aligned by the mean electrostatic potential, HSE06's valence-band top lies 1.06 eV below r²SCAN's, and its conduction-band bottom 0.57 eV above r²SCAN's, whose gap is 7.33 eV with the supercell's settings. These values leave out spin–orbit coupling, which hardly changes the ground state's gap. Unless it is said below, a deep level stays put while those edges move, so its depth changes by that edge's shift.", "The defect's levels aren't settled, since at a charge of 0 a run didn't finish or didn't settle.", "The study goes on without counting those runs of the defect, so none of the numbers below is settled. As the Fermi level rises through the gap, the defect's charge goes from 0 to −1, then −2. (0/−1) isn't settled: it comes out 0.66 eV above the valence-band top and 8.29 eV below the conduction-band bottom, but would move towards the trapped hole's level by as much as that one is too deep. The crossing (0/−2) doesn't depend on that, and lies 1.72 eV above the valence-band top. (−1/−2) lies 2.77 eV above the valence-band top and 6.18 eV below the conduction-band bottom: its hole traps itself on a single F (one with 2 Ba and 1 Hf neighbours). That comes from the closed shell's own orbital, counted from the band edge, which avoids the self-interaction that spreads such a carrier. This level moves with that edge, so HSE06's shift is no part of its depth.", "At a charge of −2, its 8 nearest F (at first 2.61 to 2.70 Å away) move about 0.15 Å outwards. At a charge of 0, one F atom nearby moves 1.9 Å towards the site, and then has 2 F at 1.67 to 1.76 Å. At a charge of −1 the defect has the trapped hole. 95% of its orbital is on one F. The F's bond to Hf, of 2.08 Å, lengthens by 1.49 Å, and its 2 bonds to Ba, of 2.71 to 2.83 Å, lengthen by between 0.62 and 1.43 Å. The F moves 2.20 Å relative to those neighbours.", "Formation energy, not settled: −1.52 eV with the Fermi level in mid-gap (4.00 eV at the valence-band top and −10.47 eV at the conduction-band bottom), under the conditions of growth that favour the defect most, with a chemical potential, counted from the element at 0 K, of −10.37 eV for Ba, in equilibrium with F₂ gas at 1000 K and 1 bar and solid BaF₂ from the Materials Project. Under the conditions that favour it least, it costs 8.54 eV more. Where the energy is below zero, the defect would form until it had moved the Fermi level. These energies put the crystal 4 meV per atom above its competing phases of other formulas, which is within the functional's error, so it is taken as level with them, which narrows the chemical potentials' range or fixes them.", "At a charge of −1 the defect can capture an electron from the conduction-band bottom, which frees 6.18 eV. Its luminescence isn't settled, since its levels aren't, so these numbers are only for information. The atoms then rearrange, by 15.4 amu^½ Å in mass-weighted distance, and give 4.73 eV to phonons, so the emission peaks at 1.46 eV. Of that relaxation, 0.88 eV is the correction for the cell's size, mostly for the ions' polarisation beyond it. The motion and its forces are only those within the cell. An atom moves by 1.5 Å or more, so that distance is too long if a like site lies nearer. By the forces that set off that motion, the phonons' mean energy is 15 meV, and so the Huang–Rhys factor is 321. That makes the band 0.62 eV wide at half its height in the cold, and 1.18 eV at 300 K. The two states' parabolas cross 0.11 eV up, which is the classical barrier to capture without light. Any error in HSE06's gap passes into these energies.", "At a charge of +2 and 0 at least one starting structure didn't settle, or rearranged the whole cell, and is left out. At a charge of 0 or above, the vacancy's holes can bond the anions around it in many ways. So further starting structures brought those anions together, or moved one towards the empty site. The most promising new structures, if any, were also relaxed in r²SCAN, and count where it finds them clearly lower. A still lower one isn't ruled out.", "These further numbers aren't settled. A state at a charge of +1 isn't counted, since this method can't put a further, loosely held hole on the same footing as the trapped first one. If it is counted, then by r²SCAN's own states, at +2, +1, 0, −1 and −2, without the trapped one, (+1/0) lies 0.07 eV above the valence-band top. A carrier in a wide orbital is counted from its band edge there, and moves with it from r²SCAN to HSE06. The energy of so spread a hole depends on the cell. At its one k-point, the perfect crystal's highest filled level lies 0.03 eV below the valence-band top."], "on_the_method": {"known_error": "This sort of defect wasn't checked systematically, but donors' levels deeper than 0.1 eV were 0.4 eV from measured ones on average, and anion vacancies' 0.6 eV; formation energies were 0.5 eV off for Schottky and Frenkel pairs, nearly all in halides, and a like calculation of neutral oxygen vacancies was 0.8 eV off."}}, "run_times": {"this_property": ["Our DFT code, r²SCAN single point (28 atoms, 24 k-points): 13 s on 4 vCPUs (AMD EPYC).", "Our DFT code, HSE06 single point with band energies (28 atoms, 3×3×3 k-mesh, bands at 1 k-point): 2.8 min on 16 vCPUs (AMD EPYC).", "Our DFT code, r²SCAN single point with band energies (28 atoms, 54 k-points, bands at 4 k-points): 26 s on 4 vCPUs (AMD EPYC).", "Our DFT code, r²SCAN DFPT Γ-point phonons, permittivity and Born charges with their ground state (28 atoms, 24 k-points, further k-points of its own for the field's response): 64 s on 16 vCPUs (AMD EPYC).", "pydefect, finite-size charge corrections, 25 runs: 2 to 3 s each on 4 vCPUs (AMD EPYC), summing to 60 s.", "Its runs, timed or not, include those on the perfect crystal, and any on an element, but not those behind its hull of competing phases."]}}